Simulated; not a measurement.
{"series": "Scattering at the faces of Mo (bcc), with about 8 F atoms on each nm², laid at random and annealed", "what_changes": "the face", "about": "These values are gathered from the members' own records, and the series may have further members that aren't given here. A pair of members is compared in the methods that have both. The methods disagree on it if two put it in opposite orders, each by more than any stated margin, and it's otherwise too close to tell if one is within that margin. Signs are counted likewise. A percentage is null where the mean size is within the margin. Agreement between methods doesn't show that they're right.", "quantities": [{"quantity": "drift_lost", "methods_and_checks": ["Plane-wave PAW DFT in the DFT code gave the probabilities with which the face reflects each Bloch state at the Fermi level of a half-infinite crystal into each other one. Boltzmann's equation then gave what that costs a current along the face, with the crystal's own band velocities and one mean free path for all states. Nothing is fitted. Structures were relaxed in r²SCAN (with rVV10 under a sheet), in cells about 1 nm wide, but for steps and ordered layers. A learned potential first relaxed any defects and roughness, and annealed or melted any cover that was laid at random, which may have ordered. All methods share those structures. Faces and their endings were chosen by their geometry, and not by their energies. drift_lost is 0 for a face that keeps every electron's velocity along it, and 1 for a diffuse one, and it passes 1 where electrons are turned back. One minus it is the specularity that gives a thick film the same resistivity under Fuchs' boundary condition on this crystal's own Fermi surface. That isn't the one that the free-electron formula would fit, nor the share that keeps its wavevector. The added resistivity times the thickness is for one such face on a film that is much thicker than the mean free path, and doesn't depend on that path. Both are means over the current's directions in the face, unless one is named. A point defect's cross-section is the rise in drift_lost over the flat bare face's, times the area for each defect. The atoms are frozen. Left out are roughness on scales beyond the cell, any conduction by surface states or by a covering layer itself, collisions while an electron lingers at the face, and a thin film's own quantised bands. This method missed its lab check. The main method differed from 14 measured rises in resistivity of thin single-crystal films, of 6 elemental metals, by a factor of 1.8 on average (all too low), with a guessed roughness or cover and the other face diffuse. In the one magnet it was over fourfold too low. It differed from 12 measured effects of covering or roughening a face by a factor of 2.0 on average, and on differences between one metal's covers did hardly better than predicting none. Nearly all of those measurements are from one laboratory. No compound has a firm check. Earlier calculations of scattering at faces missed too. For adsorbates in eight small cells, a cutoff of 570 eV, a thicker slab and a denser self-consistent mesh each moved drift_lost by at most 1.5%, four times the summed k-points by at most 3% (but one bare face's by 7%), and a deeper and finer relaxation by at most 6%. Cells 1.5 times as wide moved it by at most 3% for four rough faces and by +13% for an oxidised one, and raised four lone adsorbates' cross-sections by 0 to 23%. A smearing of 0.2 eV can itself change a face's reflections. Quantum wave packets, in tight-binding models fitted to DFT, were run on wide unrelaxed films 4 to 10 nm thick, with a lifetime of 15 fs. Their rise over the bulk's resistivity was the following multiple of this model's for the same finite film: 1.07 to 1.4 for rough Cu(111) and Cu(100), 1.4 to 1.6 for rough Rh(111), 1.6 to 2.4 for rough Mo(100), 0.8 to 0.9 for flat Cu(111), 1.2 to 1.3 for flat Rh(111), and 1.6 to 1.9 for flat Mo(100). On flat Cu(100) they gave a rise of 2 to 4%, where this model gives under 0.5%."], "members": [{"member": "Mo(110)", "r²SCAN": 0.564, "PBEsol": 0.583, "LAK": 0.559}, {"member": "Mo(100)", "note": "In this cell the flat bare face is reconstructed, with its outermost atoms 0.25 Å rms off the crystal's period. It may differ in another cell or when warm.", "r²SCAN": 0.76, "PBEsol": 0.759, "LAK": 0.772}, {"member": "Mo(211)", "r²SCAN": 0.578, "PBEsol": 0.605, "LAK": 0.57}], "agreement": {"margin": 0.02, "all methods": {"on_each_member's_sign": {"agree": 3, "disagree": 0}, "on_each_pair's_order": {"agree": 2, "disagree": 0, "too_close_to_tell": 1}}, "PBEsol against r²SCAN": {"on_each_member's_sign": {"agree": 3, "disagree": 0}, "on_each_pair's_order": {"agree": 2, "disagree": 0, "too_close_to_tell": 1}, "mean_difference": 0.015, "mean_absolute_difference_as_percent_of_the_mean_size": 2.5, "mean_absolute_difference_in_changes_between_members_as_percent_of_their_mean_size": 14.3}, "LAK against r²SCAN": {"on_each_member's_sign": {"agree": 3, "disagree": 0}, "on_each_pair's_order": {"agree": 2, "disagree": 0, "too_close_to_tell": 1}, "mean_difference": -0.000333, "mean_absolute_difference_as_percent_of_the_mean_size": 1.3, "mean_absolute_difference_in_changes_between_members_as_percent_of_their_mean_size": 10.2}}}, {"quantity": "one face's added resistivity times the film's thickness, in µΩ cm nm", "methods_and_checks": ["Plane-wave PAW DFT in the DFT code gave the probabilities with which the face reflects each Bloch state at the Fermi level of a half-infinite crystal into each other one. Boltzmann's equation then gave what that costs a current along the face, with the crystal's own band velocities and one mean free path for all states. Nothing is fitted. Structures were relaxed in r²SCAN (with rVV10 under a sheet), in cells about 1 nm wide, but for steps and ordered layers. A learned potential first relaxed any defects and roughness, and annealed or melted any cover that was laid at random, which may have ordered. All methods share those structures. Faces and their endings were chosen by their geometry, and not by their energies. drift_lost is 0 for a face that keeps every electron's velocity along it, and 1 for a diffuse one, and it passes 1 where electrons are turned back. One minus it is the specularity that gives a thick film the same resistivity under Fuchs' boundary condition on this crystal's own Fermi surface. That isn't the one that the free-electron formula would fit, nor the share that keeps its wavevector. The added resistivity times the thickness is for one such face on a film that is much thicker than the mean free path, and doesn't depend on that path. Both are means over the current's directions in the face, unless one is named. A point defect's cross-section is the rise in drift_lost over the flat bare face's, times the area for each defect. The atoms are frozen. Left out are roughness on scales beyond the cell, any conduction by surface states or by a covering layer itself, collisions while an electron lingers at the face, and a thin film's own quantised bands. This method missed its lab check. The main method differed from 14 measured rises in resistivity of thin single-crystal films, of 6 elemental metals, by a factor of 1.8 on average (all too low), with a guessed roughness or cover and the other face diffuse. In the one magnet it was over fourfold too low. It differed from 12 measured effects of covering or roughening a face by a factor of 2.0 on average, and on differences between one metal's covers did hardly better than predicting none. Nearly all of those measurements are from one laboratory. No compound has a firm check. Earlier calculations of scattering at faces missed too. For adsorbates in eight small cells, a cutoff of 570 eV, a thicker slab and a denser self-consistent mesh each moved drift_lost by at most 1.5%, four times the summed k-points by at most 3% (but one bare face's by 7%), and a deeper and finer relaxation by at most 6%. Cells 1.5 times as wide moved it by at most 3% for four rough faces and by +13% for an oxidised one, and raised four lone adsorbates' cross-sections by 0 to 23%. A smearing of 0.2 eV can itself change a face's reflections. Quantum wave packets, in tight-binding models fitted to DFT, were run on wide unrelaxed films 4 to 10 nm thick, with a lifetime of 15 fs. Their rise over the bulk's resistivity was the following multiple of this model's for the same finite film: 1.07 to 1.4 for rough Cu(111) and Cu(100), 1.4 to 1.6 for rough Rh(111), 1.6 to 2.4 for rough Mo(100), 0.8 to 0.9 for flat Cu(111), 1.2 to 1.3 for flat Rh(111), and 1.6 to 1.9 for flat Mo(100). On flat Cu(100) they gave a rise of 2 to 4%, where this model gives under 0.5%."], "members": [{"member": "Mo(110)", "r²SCAN": 5.94, "PBEsol": 5.98, "LAK": 6.08}, {"member": "Mo(100)", "note": "In this cell the flat bare face is reconstructed, with its outermost atoms 0.25 Å rms off the crystal's period. It may differ in another cell or when warm.", "r²SCAN": 9.72, "PBEsol": 9.3, "LAK": 10.39}, {"member": "Mo(211)", "r²SCAN": 6.63, "PBEsol": 6.74, "LAK": 6.76}], "agreement": {"margin": 0.3, "all methods": {"on_each_member's_sign": {"agree": 3, "disagree": 0}, "on_each_pair's_order": {"agree": 3, "disagree": 0}}, "PBEsol against r²SCAN": {"on_each_member's_sign": {"agree": 3, "disagree": 0}, "on_each_pair's_order": {"agree": 3, "disagree": 0}, "mean_difference": -0.09, "mean_absolute_difference_as_percent_of_the_mean_size": 2.6, "mean_absolute_difference_in_changes_between_members_as_percent_of_their_mean_size": 14.0}, "LAK against r²SCAN": {"on_each_member's_sign": {"agree": 3, "disagree": 0}, "on_each_pair's_order": {"agree": 3, "disagree": 0}, "mean_difference": 0.313, "mean_absolute_difference_as_percent_of_the_mean_size": 4.2, "mean_absolute_difference_in_changes_between_members_as_percent_of_their_mean_size": 14.3}}}]}